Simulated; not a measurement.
{"formula": "Ba3SiO3(PO4)(OH)", "space_group": "C2", "property": "spin–orbit splittings at the band edges", "method": {"name": "r²SCAN with spin–orbit coupling", "program": "dft", "known_error": "In our tests on 11 semiconductors with no atom heavier than tellurium, r²SCAN's split-off energies were typically 5% under the measured ones (in Carrier and Wei, arXiv:cond-mat/0403409), while its gaps are usually too narrow, and its spin splittings have had only one test against measurement (Sakano et al., arXiv:1205.3005)."}, "notes": ["The bands, and so the gap, were made self-consistent with spin–orbit coupling, with no atom moved.", "The remaining notes are on the crystal's structure and ground state.", "The gap in r²SCAN is typically 20 to 30% too narrow, by our tests."], "structure": {"cell": {"a": 14.517, "b": 5.706, "c": 9.822, "beta": 102.88}, "sites": [["Ba", "2a", 0, 0, 0], ["Ba", "2b", 0, 0.4902, 0.5], ["Ba", "4c", 0.1898, 0.502, 0.8965], ["Ba", "4c", 0.1954, 0.9849, 0.4019], ["H", "4c", 0.0039, 0.1877, 0.2702], ["Si", "4c", 0.1234, 0.0029, 0.7106], ["P", "4c", 0.1115, 0.4811, 0.2072], ["O", "4c", 0.0021, 0.0384, 0.681], ["O", "4c", 0.0023, 0.4497, 0.1803], ["O", "4c", 0.137, 0.707, 0.1384], ["O", "4c", 0.1427, 0.7657, 0.6328], ["O", "4c", 0.1498, 0.491, 0.3671], ["O", "4c", 0.1514, 0.2629, 0.1468], ["O", "4c", 0.1561, 0.9929, 0.8793], ["O", "4c", 0.1583, 0.236, 0.6432]], "relaxed_in": "r²SCAN", "starting_structure": "a calculated one from the Open Quantum Materials Database"}, "values": {"r²SCAN_gap_without_the_coupling_eV": 5.87, "r²SCAN_gap_with_the_coupling_eV": 5.88, "valence_top_at": "Γ", "conduction_bottom_at": "Γ", "valence_spin_splitting_meV": 0, "valence_spin_splitting_coefficient_α_eV_Å": "under 0.05", "conduction_spin_splitting_meV": 0, "conduction_spin_splitting_coefficient_α_eV_Å": "under 0.05"}, "ground_state": {"method": "r²SCAN", "program": "dft", "energy_above_hull_meV_per_atom": 3, "magnetic_order": "none"}, "notes_on_the_results": {"notes": ["Without the coupling, neither edge is a threefold level that lies clear of the other bands, so no split-off energy is given.", "Spins at the valence edge: the band's two branches lie within 1 meV of each other. Near Γ they have no splitting that is linear in k, or one with a coefficient under 0.05 eV Å. The fit gives about 0.008, which is too small to be resolved here.", "Spins at the conduction edge: the band's two branches lie within 1 meV of each other. Near Γ they have no splitting that is linear in k, or one with a coefficient under 0.05 eV Å. The fit gives about 0.008, which is too small to be resolved here."]}, "run_times": {"this_property": ["r²SCAN+SOC single point with band energies (28 atoms, 30 k-points, with a search for the band edges over many further k-points): 2.0 min on 16 vCPUs (Intel Xeon)."]}}